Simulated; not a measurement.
{"formula": "Fe2NbGa", "space_group": "P4/mmm", "property": "magnetic ground state among collinear orders", "method": {"name": "r²SCAN", "program": "dft", "known_error": "On metals of V to Ni other than oxides and halides in our tests, it told rightly whether a magnet has a net moment or is an antiferromagnet in 82 of 96, made strong magnets' net moments 14% too large on average, and gave moments to 13 of 22 that have no magnetic order. Its competing phases and elements may have used any of our builds. Put on one zero, their energies agreed within 0.13 meV per atom in nine of ten, but about one magnetic run in fifty ended in another state."}, "notes": ["The moments are spins alone, and a site's is that within a sphere whose radius is about 0.4 of its atom's shortest bond.", "r²SCAN puts the magnetic metals Cr, Fe and Co too low in energy beside many of their compounds, so one that has been made can seem unstable, most of all where that element is among its competing phases.", "Plain r²SCAN's moments in the antiferromagnetic metals that we tested were about right where the measured ones are large, but 1 to 2 μB too high where those are about 2 μB or less. Plain r²SCAN also gives moments, small or large, to many metals that have no magnetic order."], "caution": "Some of these results are doubtful; see the notes after them.", "structure": {"cell": {"a": 4.15, "c": 3.168}, "sites": [["Fe", "2e", 0, 0.5, 0.5], ["Nb", "1a", 0, 0, 0], ["Ga", "1c", 0.5, 0.5, 0]], "relaxed_in": "r²SCAN", "starting_structure": "a calculated one from the Open Quantum Materials Database"}, "values": {"magnetic_order": "antiferromagnetic", "kind_of_order_is_decided_in_this_method": true, "net_moment_μB_per_formula_unit": 0.0, "site_moments_μB": {"Fe": [2.3, -2.3]}, "list_of_orders": [{"order": "the ground state's order (spins opposed in none of the Fe–Fe pairs at 2.93 Å and all at 3.17 Å)", "energy_meV_per_magnetic_atom": -242}, {"order": "spins opposed in all of the Fe–Fe pairs at 2.93 Å and none at 3.17 Å", "energy_meV_per_magnetic_atom": -132}, {"order": "spins opposed in half of the Fe–Fe pairs at 2.93 Å and none at 3.17 Å", "energy_meV_per_magnetic_atom": -103}, {"order": "spins opposed in half of the Fe–Fe pairs at 2.93 Å and all at 3.17 Å", "energy_meV_per_magnetic_atom": -78}, {"order": "parallel spins on Fe with Nb opposed", "energy_meV_per_magnetic_atom": 0}]}, "ground_state": {"method": "r²SCAN", "program": "dft", "energy_above_hull_meV_per_atom": 131}, "notes_on_the_results": {"notes": ["By their coarse meshes of k-points, the list's energies can be several meV off.", "Another structure of this formula, one from the Materials Project in space group Fm-3m, lies 40 meV per atom below the crystal.", "Spins are parallel out to 2.93 Å, and opposed in all of the Fe–Fe pairs at 3.17 Å and in none at 4.15 Å. The spins form alternating (001) layers, 3.2 Å apart.", "This is the lowest state found from 16 collinear starts. The list's distances and energies, per Fe, are from rougher runs with fewer k-points, on one structure close to the final one. With the two compared states relaxed and with the full k-points, this state lies 121 meV per Fe below parallel spins. The list leaves out further states, from +57 up."]}}